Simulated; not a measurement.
{"formula": "Ba2ZnMoO6", "space_group": "Fm-3m", "property": "point defect", "of": {"defect": "Mo vacancy"}, "method": {"name": "HSE06 supercell at one k-point, with the atoms held where r²SCAN left them after a search in PBEsol, and corrected for its size", "program": "VASP 6.6.1, with our DFT code for the band gap and the permittivities, and pydefect 0.10.1 for the correction", "known_error": "This sort of defect wasn't checked systematically, but donors' levels deeper than 0.1 eV were 0.3 eV from measured ones on average, and anion vacancies' 0.5 eV."}, "notes": ["Only the nearest neighbours are listed, so longer bonds may be left out.", "In such a compound of Mo, HSE06's gap may be too wide as well as too narrow, and the levels' depths err with it.", "The remaining notes are on the crystal's structure and ground state.", "The gap in r²SCAN is typically 20 to 30% too narrow, by our tests."], "caution": "Some of these results are doubtful; see the notes after them.", "structure": {"cell": {"a": 8.111}, "sites": [["Ba", "8c", 0.25, 0.25, 0.25], ["Zn", "4a", 0, 0, 0], ["Mo", "4b", 0.5, 0.5, 0.5], ["O", "24e", 0.2626, 0, 0]], "relaxed_in": "r²SCAN", "starting_structure": "a calculated one from the Materials Cloud three-dimensional crystals database, as copied in the data set Massive Atomic Diversity"}, "values": {"host_band_gap_eV": 3.62, "stable_charges": null, "transition_levels": [{"charges": "+4/+3", "above_valence_band_eV": 0.6, "below_conduction_band_eV": 3.02}, {"charges": "+3/+1", "above_valence_band_eV": null, "below_conduction_band_eV": null}, {"charges": "+1/-2", "above_valence_band_eV": null, "below_conduction_band_eV": null}, {"charges": "-2/-6", "above_valence_band_eV": 2.4, "below_conduction_band_eV": 1.22}]}, "ground_state": {"method": "r²SCAN", "program": "our DFT code", "energy_above_hull_meV_per_atom": 0, "magnetic_order": "none"}, "notes_on_the_results": {"notes": ["Charges from +4 to −6 were calculated, in a supercell of 60 atoms whose images lie 9.9 Å apart. There, at one mean-value k-point, away from Γ, VASP relaxed 82 defect structures with PBEsol, and then, with r²SCAN, the best at each charge that the defect held. A relaxation stops, often at its first step in the second functional, once it is predicted to gain under 4 meV more in the first or 8 meV in the second, and that gain is counted. One that runs out of steps may have up to 50 meV left. The size correction (after Kumagai and Oba) uses a static permittivity of 39.", "VASP then ran HSE06 on eleven of the defect's structures and on the perfect cell, with the atoms held. Those are the states that were stable in r²SCAN or might become so, and the hybrid hasn't tested any other charge. The valence-band top is the perfect cell's highest level, moved by r²SCAN's step from its k-point to the true top, and the gap of 3.6 eV is HSE06's by our DFT code.", "The study in r²SCAN has these doubts. The closed shell at a charge of +2 came out unstable beside a stable open one, from whose structure it wasn't started. So a lower form or spin of it may have been missed, and its energy and levels aren't settled. The closed shell at a charge of 0 came out unstable beside a stable open one, from whose structure it wasn't started. So a lower form or spin of it may have been missed, and its energy and levels aren't settled. That charge may be the lowest in mid-gap, so the energy there isn't settled. With the Fermi level at the conduction-band bottom, Zn on Mo's site and a distant vacancy of Zn together cost 3.2 eV less, so there this vacancy may turn into such a pair. The hybrid ran only on its structures, so a level beside a charge of +2 and 0 isn't settled here either.", "As the Fermi level rises through the gap, the defect's charge seems to go from +4 to +3, then +1, then −2, then −6. (+4/+3) lies 0.60 eV above the valence-band top and 3.02 eV below the conduction-band bottom. (+3/+1) isn't settled, and came out 1.84 eV above the valence-band top and 1.78 eV below the conduction-band bottom. It takes more than one electron at once (negative U), and there the charge +2 lies 0.79 eV higher. (+1/−2) isn't settled, and came out 1.98 eV above the valence-band top and 1.64 eV below the conduction-band bottom. It takes more than one electron at once (negative U), and there the charge 0 lies 1.36 eV higher and −1 lies 0.27 eV higher. (−2/−6) lies 2.40 eV above the valence-band top and 1.22 eV below the conduction-band bottom. It takes more than one electron at once (negative U), and there the charge −3 lies 0.09 eV higher, −4 lies 1.04 eV higher and −5 lies 0.56 eV higher.", "Counting from the valence-band top, the study from r²SCAN's energies, in the same gap, has (+4/+3) at 0.89 eV; (+3/+1) at 1.82 eV; (+1/−1) at 1.86 eV; (−1/−2) at 2.04 eV; (−2/−6) at 2.32 eV. Not all of that study's levels are settled.", "At a charge of −6, its 6 nearest O (at first 1.93 Å away) move about 0.3 Å outwards. At a charge of −2, one O atom nearby moves 1.5 Å towards the site, and then has 2 O at 1.49 Å. At a charge of +1, with one unpaired electron and 74% of the atoms' spin on two O, one O atom nearby moves 1.5 Å, and then has 1 O at 1.40 Å, while one other O atom moves 1.5 Å, and 5 atoms have between them formed 3 O–O bonds of 1.40 to 1.46 Å. At a charge of +3, with one unpaired electron and 95% of the atoms' spin on six O, one O atom nearby moves 1.5 Å, and then has 2 O at 1.40 to 1.43 Å, while one other O atom moves 1.5 Å, and 6 atoms have between them formed 4 O–O bonds of 1.40 to 1.43 Å. At a charge of +4, one O atom nearby moves 1.5 Å, and then has 2 O at 1.36 Å, while one other O atom moves 1.5 Å, and 6 atoms have between them formed 4 O–O bonds of 1.36 Å.", "At a charge of −3, HSE06 leaves a force of 1.7 eV/Å, net of any in the perfect cell, on an atom of a localised state that misses being stable by 0.09 eV, so that state might gain up to some tenths of an eV by relaxing.", "At a charge of −4 or above, the vacancy's holes can bond the anions around it in many ways. So further starting structures brought those anions together, or moved one towards the empty site. The most promising new structures, if any, were also relaxed in r²SCAN, and count where it finds them clearly lower. A still lower one isn't ruled out. At a charge of −6 the correction for the cell's size is 4.3 eV. It takes the charge as a point, and hasn't been tested here at so high a charge, so what rests on that state is less sure than usual."]}, "run_times": {"this_property": ["Our DFT code, r²SCAN single point (10 atoms, 4×4×4 k-mesh): 4 s on 4 vCPUs (Intel Xeon 6975P-C).", "Our DFT code, HSE06 single point with band energies (10 atoms, 4×4×4 k-mesh, bands at 2 k-points): 24 s on 16 vCPUs (AMD EPYC).", "Our DFT code, r²SCAN single point with band energies (10 atoms, 5×5×5 k-mesh, bands at 4 k-points): 4 s on 4 vCPUs (AMD EPYC).", "Our DFT code, r²SCAN DFPT Γ-point phonons, permittivity and Born charges with their ground state (10 atoms, 5×5×5 k-mesh, further k-points of its own for the field's response): 19 s on 16 vCPUs (AMD EPYC).", "pydefect, finite-size charge corrections, 96 runs: 1 to 3 s each on 4 vCPUs, summing to 3.5 min.", "Its runs, timed or not, include those on the perfect crystal, and the semilocal search for the defect's structures."]}}